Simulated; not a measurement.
{"formula": "Ca3Ni3(AsO4)4", "space_group": "P2_1/c", "property": "electric field gradients and quadrupole couplings", "method": {"name": "r²SCAN+U (U = 2.4 eV on Ni)", "program": "our DFT code", "known_error": "In our tests on 74 crystals, none a known magnet or with a U, 83 quadrupole couplings lay typically 10% from the measured ones, but small ones can be far off, and in four salts with nearly degenerate d orbitals Fe's Mössbauer splittings were mostly 1.6 to 3 times too large."}, "notes": ["The gradients are for atoms at rest. Vzz is the tensor's principal value of largest size. A coupling is the size of eQVzz/h, for the isotope's tabulated quadrupole moment Q (Stone, IAEA, INDC(NDS)-0833, 2021). A site's number counts its element's sites in the structure's order.", "The gradients are those of the magnetic state, whose order, uneven filling of the orbitals or slight distortion can give a site a gradient or an asymmetry that the structure's symmetry forbids. Where it makes a site's atoms differ, the largest is given. An NQR line leaves out the hyperfine field of that order, which would split it.", "The remaining notes are on the crystal's structure and ground state.", "In our tests on oxides of divalent Mn or Ni, the gap in r²SCAN with a U was mostly too narrow, by up to 1.8 eV.", "r²SCAN+U can choose the wrong magnetic order, or give one to a crystal that really has none."], "caution": "Some of these results are doubtful; see the notes after them.", "values": {"sites": {"Ca1": {"Vzz_1e21_V_per_m2": 3.7, "asymmetry": 0.72, "isotope": "43Ca", "quadrupole_coupling_size_MHz": 3.65, "highest_NQR_line_MHz": 0.739}, "Ca2": {"Vzz_1e21_V_per_m2": -3.42, "asymmetry": 0.56, "isotope": "43Ca", "quadrupole_coupling_size_MHz": 3.37, "highest_NQR_line_MHz": 0.698}, "Ni1": {"Vzz_1e21_V_per_m2": 20.6, "asymmetry": 0.22, "isotope": "61Ni", "quadrupole_coupling_size_MHz": 80.7, "highest_NQR_line_MHz": 40.7}, "Ni2": {"Vzz_1e21_V_per_m2": 6.82, "asymmetry": 0.35, "isotope": "61Ni", "quadrupole_coupling_size_MHz": 26.7, "highest_NQR_line_MHz": 13.6}, "As1": {"Vzz_1e21_V_per_m2": -6.04, "asymmetry": 0.12, "Vzz_axis": "towards a neighbouring O", "isotope": "75As", "quadrupole_coupling_size_MHz": 45.4, "highest_NQR_line_MHz": 22.8}, "As2": {"Vzz_1e21_V_per_m2": 6.87, "asymmetry": 0.96, "Vzz_axis": "towards a neighbouring O", "isotope": "75As", "quadrupole_coupling_size_MHz": 51.6, "highest_NQR_line_MHz": 29.5}, "O1": {"Vzz_1e21_V_per_m2": 11.7, "asymmetry": 0.33, "isotope": "17O", "quadrupole_coupling_size_MHz": 7.23, "highest_NQR_line_MHz": 2.12}, "O2": {"Vzz_1e21_V_per_m2": 13.7, "asymmetry": 0.06, "isotope": "17O", "quadrupole_coupling_size_MHz": 8.48, "highest_NQR_line_MHz": 2.54}, "O3": {"Vzz_1e21_V_per_m2": 11.7, "asymmetry": 0.47, "isotope": "17O", "quadrupole_coupling_size_MHz": 7.24, "highest_NQR_line_MHz": 2.09}, "O4": {"Vzz_1e21_V_per_m2": 11.7, "asymmetry": 0.09, "isotope": "17O", "quadrupole_coupling_size_MHz": 7.24, "highest_NQR_line_MHz": 2.17}, "O5": {"Vzz_1e21_V_per_m2": 13.0, "asymmetry": 0.14, "isotope": "17O", "quadrupole_coupling_size_MHz": 8.06, "highest_NQR_line_MHz": 2.41}, "O6": {"Vzz_1e21_V_per_m2": 10.2, "asymmetry": 0.78, "isotope": "17O", "quadrupole_coupling_size_MHz": 6.29, "highest_NQR_line_MHz": 1.73}, "O7": {"Vzz_1e21_V_per_m2": 13.5, "asymmetry": 0.22, "isotope": "17O", "quadrupole_coupling_size_MHz": 8.35, "highest_NQR_line_MHz": 2.48}, "O8": {"Vzz_1e21_V_per_m2": 12.2, "asymmetry": 0.25, "isotope": "17O", "quadrupole_coupling_size_MHz": 7.54, "highest_NQR_line_MHz": 2.23}}}, "structure": {"cell": {"a": 8.878, "b": 5.052, "c": 16.994, "beta": 115.63}, "sites": [["Ca", "2a", 0, 0, 0], ["Ca", "4e", 0.3071, 0.0297, 0.2712], ["Ni", "2d", 0.5, 0, 0.5], ["Ni", "4e", 0.2043, 0.5311, 0.3771], ["As", "4e", 0.0431, 0.5195, 0.1569], ["As", "4e", 0.4368, 0.5281, 0.596], ["O", "4e", 0.0202, 0.645, 0.6405], ["O", "4e", 0.1029, 0.1347, 0.5891], ["O", "4e", 0.1401, 0.5929, 0.8472], ["O", "4e", 0.1972, 0.0319, 0.7591], ["O", "4e", 0.2604, 0.5894, 0.5056], ["O", "4e", 0.4098, 0.2184, 0.9136], ["O", "4e", 0.4273, 0.6312, 0.6863], ["O", "4e", 0.4878, 0.7164, 0.8981]], "relaxed_in": "r²SCAN+U (U = 2.4 eV on Ni)", "starting_structure": "a calculated one from the Materials Project"}, "ground_state": {"method": "r²SCAN+U", "program": "our DFT code", "energy_above_hull_meV_per_atom": 31, "magnetic_order": "antiferromagnetic"}, "notes_on_the_results": {"notes": ["By Löwdin's projections, As1's p orbital along the axis of Vzz holds 0.66 electrons, and the two across it 0.68 each on average; As2's p orbital along the axis of Vzz holds 0.68 electrons, and the two across it 0.67 each on average. These counts move charge from anions to cations, so they compare only between sites with like neighbours, and to about 0.03 electron. In our tests an imbalance of under 0.2 electron followed the gradient poorly.", "The gradient at Ni1 and Ni2 is less sure than the known error says. In our repeats of gradients over 0.3 × 10²¹ V/m² that passed our other checks, our DFT code's and VASP's sizes differed by over a quarter at 17 of 48 sites of Ni and 12 of 44 of Ir, against 4% of all others.", "Where the asymmetry is near 1, Vzz's sign and axis say little.", "The remaining notes are on the crystal's structure and ground state.", "The electrons with a U may settle in several states, and this is the lowest that a search found in this cell."]}, "run_times": {"this_property": ["Our DFT code, r²SCAN+U single point with electric field gradients (104 atoms, 30 k-points, spin-polarised): 4.4 min on 32 vCPUs (AMD EPYC).", "Our DFT code, r²SCAN+U single point (104 atoms, 30 k-points, spin-polarised): 6.0 min on 32 vCPUs (AMD EPYC).", "Together these used 5.6 vCPU-hours."]}}